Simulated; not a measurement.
{"formula": "TiPt12Zn3", "space_group": "P4/mmm", "property": "orbital make-up of the electronic states", "method": {"name": "r²SCAN, with Löwdin's projections of the states", "program": "our DFT code", "known_error": "In our tests on 61 crystals, our DFT code and VASP agreed within 0.05 eV on a centre and 1 point on a share nine times in ten, but another choice of orbitals often changes a share by 10 to 60% of itself, and typically moves a centre by 0.1 eV, or by 0.3 for an early metal's d and 0.7 for a metal's p."}, "notes": ["Our DFT code projects the states on free atoms' orbitals, made orthogonal by Löwdin's method, and our own script averages over energy, so counts and shares are approximate.", "A shell's centre is the mean energy of the middle 80% of its filled states, over all its element's atoms, and its marks are the means around their 10% and 90% points. Its count includes its share of the bonds, so a formally empty shell has one too.", "In our tests against measurement (in arXiv:1505.05245 and arXiv:2007.11150), r²SCAN put the d states of Zn and Cd 1.6 to 3.2 eV too high.", "Energies are from the Fermi level, and states are counted down to −12 eV, or −17 for Ti 3d and Zn 3d. A shell may have gaps between its marks, so its centre is a mean and needn't be a level. Weight in a distant band can pull a mark far out, and the centre too.", "Densities of states are of both spins, and are converged to about 5%, except beside narrow peaks and in dips. Those at the Fermi level are averaged over about 0.1 eV, so beside a steep edge they take in its tail.", "The rest of the states lies in shells that aren't named, such as most elements' outer s, or in no orbital, as between the atoms. Most metals' empty p shells aren't projected on, so their neighbours' counts and shares take in part of that weight.", "These states are calculated without spin–orbit coupling, which would split Pt 5d."], "structure": {"cell": {"a": 3.903, "c": 15.575}, "sites": [["Ti", "1a", 0, 0, 0], ["Pt", "1c", 0.5, 0.5, 0], ["Pt", "1d", 0.5, 0.5, 0.5], ["Pt", "2h", 0.5, 0.5, 0.2495], ["Pt", "4i", 0, 0.5, 0.1235], ["Pt", "4i", 0, 0.5, 0.3751], ["Zn", "1b", 0, 0, 0.5], ["Zn", "2g", 0, 0, 0.2526]], "relaxed_in": "r²SCAN", "starting_structure": "a calculated one from the Alexandria database"}, "values": {"filled_shells": {"Ti 3d": {"electrons_per_atom": 2.8, "centre_eV": -2.99, "lower_mark_eV": -6.1, "upper_mark_eV": -0.5}, "Pt 5d": {"electrons_per_atom": 9.0, "centre_eV": -3.46, "lower_mark_eV": -6.1, "upper_mark_eV": -1.1}, "Zn 3d": {"electrons_per_atom": 10.0, "centre_eV": -7.06, "lower_mark_eV": -7.4, "upper_mark_eV": -5.7}}, "states_at_the_fermi_level_per_eV_per_atom": 0.75, "mean_states_per_eV_per_atom_in_ranges_from_the_fermi_level": {"−1.5 to 0 eV": 0.89, "−0.3 to 0 eV": 0.77, "0 to 0.3 eV": 0.68, "0 to 1.5 eV": 0.4}, "shares_at_the_fermi_level_percent": {"Pt 5d": 81, "Ti 3d": 3, "the rest": 15}, "states_at_the_fermi_level_per_eV_per_atom_of_its_element": {"Ti 3d": 0.39, "Pt 5d": 0.81, "Zn 3d": 0.014}}, "ground_state": {"method": "r²SCAN", "program": "our DFT code", "energy_above_hull_meV_per_atom": 2, "magnetic_order": "none"}, "notes_on_the_results": {"notes": ["Within 1.5 eV of the Fermi level the density of states, per eV and atom and averaged over about 0.1 eV, is highest (1.38) at the lower end of that range. Within 1.5 eV of the Fermi level it is lowest (0.12) at +0.80 eV."]}, "run_times": {"this_property": ["Our DFT code, r²SCAN single point with density of states (16 atoms, 243 k-points, 1,445-point k-mesh for the density of states): 40 s on 16 vCPUs (Intel Xeon)."]}}